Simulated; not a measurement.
{"formula": "AgInTe2", "space_group": "I-42d", "property": "relaxed structure and ground state", "method": {"name": "vdW-DF-cx", "program": "VASP 6.6.1", "in_general": "The crystal is relaxed with density functional theory in VASP, a plane-wave PAW code, using vdW-DF-cx, a nonlocal van der Waals functional, with spin. DFT starts from a learned potential's guess (PET-MAD or PET-OMat) where that lies near the starting structure, and from the starting structure too where the guess goes far. A few collinear magnetic orders are tried wherever a moment survives, and the relaxation keeps the starting symmetry unless such an order lowers it. All this is at 0 K, for perfectly ordered crystals, without zero-point energy, spin–orbit coupling or a Hubbard U. VASP gives the energies, forces and stresses, and our own optimiser moves the atoms and the cell, with the stress corrected for the finite cutoff.", "caveats": ["Spin–orbit coupling, which is left out, may narrow or close this gap. In our tests on 257 tellurides, pooled over methods from PBE and r²SCAN to hybrids and G₀W₀, it took 0.2 eV off the gap in the median, and up to 0.6."]}, "values": {"volume_Å3_per_atom": 33.37, "density_g_per_cm3": 5.94, "formation_energy_eV_per_atom": -0.173, "band_gap_eV": 0.06, "least_direct_gap_eV": 0.06, "magnetic_order": "none"}, "structure": {"cell": {"a": 6.457, "c": 12.807}, "sites": [["Ag", "4a", 0, 0, 0], ["In", "4b", 0, 0, 0.5], ["Te", "8d", 0.2416, 0.25, 0.125]], "relaxed_in": "vdW-DF-cx", "starting_structure": "a measured one from the Crystallography Open Database", "before_relaxation": {"space_group": "I-42d", "cell": {"a": 6.467, "c": 12.633}, "sites": [["Ag", "4a", 0, 0, 0], ["In", "4b", 0, 0, 0.5], ["Te", "8d", 0.2618, 0.25, 0.125]]}}, "measured": ["Measured at an unlisted temperature: a = 6.467 Å and c = 12.633 Å (Kasiviswanathan et al., Journal of Materials Science Letters, 1986; COD 1509412). The relaxed volume is 1.1% larger. In the measured cell, the relaxed fractional coordinates put every atom within 0.14 Å of its measured place."], "notes_on_the_results": {"notes": ["Relaxed AgInTe₂: space group I-42d, 8 atoms in the primitive cell, 33.37 Å³ per atom, 5.94 g/cm³", "Neighbours: Ag has 4 Te at 2.76 Å [AgTe₄ tetrahedron]. In has 4 Te at 2.82 Å [InTe₄ tetrahedron]. Te has 2 Ag at 2.76 Å and 2 In at 2.82 Å.", "Formation energy: −0.173 eV per atom, from fcc Ag (space group Fm-3m), tetragonal In (space group I4/mmm) and trigonal Te (space group P3_121).", "Magnetism: no moments. No lower state came from starting with parallel spins.", "Band gap (vdW-DF-cx): 0.06 eV, direct, at Γ. Spin–orbit coupling, which is left out, may narrow or close this gap. In our tests on 257 tellurides, pooled over methods from PBE and r²SCAN to hybrids and G₀W₀, it took 0.2 eV off the gap in the median, and up to 0.6."]}, "run_times": {"this_calculation": ["VASP, vdW-DF-cx single point, 4 runs (8 atoms): from 41 s (16 k-points, spin-polarised, light settings) to 2.1 min (200 k-points) on 16 vCPUs, summing to 5.0 min.", "The learned potential PET-OMat, finite-difference Hessian to precondition DFT's relaxation (8 atoms): 10 s on 4 vCPUs (Intel Xeon).", "VASP, vdW-DF-cx relaxation (8 atoms, 75 k-points, 3 steps): 1.9 min on 16 vCPUs (AMD EPYC).", "VASP, vdW-DF-cx single point with band energies (8 atoms, 200 k-points, bands at 64 k-points): 2.7 min on 16 vCPUs (AMD EPYC).", "Together these used 2.6 vCPU-hours."]}}